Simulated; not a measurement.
{"series": "Rh(CH2CHCH2)(CO)2* → Rh(CH2CHCH)(CO)2* + H* on Rh(111)", "what_changes": "the layer that covers the face", "about": "These values are gathered from the members' own records, and the series may have further members that aren't given here. A pair of members is compared in the methods that have both. The methods disagree on it if two put it in opposite orders, each by more than any stated margin, and it's otherwise too close to tell if one is within that margin. Signs are counted likewise. A percentage is null where the mean size is within the margin. Agreement between methods doesn't show that they're right.", "quantities": [{"quantity": "the top above the free molecule, in eV", "methods_and_checks": ["Plane-wave PAW DFT. rev-vdW-DF2 made the structures and vibrations, from starts that learned potentials proposed, and r²SCAN+rVV10, optB88-vdW and RPBE are single points on those structures. optB88-vdW is close kin to rev-vdW-DF2, so their agreement shows little. RPBE has no dispersion, so it binds large fragments too weakly, to the slab and to each other. A star marks what is adsorbed. Energies are electronic, with no zero-point energy unless they say so. PET-MAD ran with D3 dispersion. A covered cell keeps its whole layer, and no barrier to getting through that is counted. Against 15 barriers of small molecules on Ru, Rh, Ir and NiAl, derived from measurements (three are those of functionals that match molecular beams, one of them RPBE), the mean absolute error was 0.41 eV (46% of the mean size) in rev-vdW-DF2, 0.50 (55%) in r²SCAN+rVV10, 0.35 (39%) in optB88-vdW and 0.16 (18%) in RPBE. On average rev-vdW-DF2 put the 7 from the gas 0.56 eV (77%) too low, the 5 splittings on the surface 0.29 eV (31%) too low and the 3 recombinations 0.28 eV (22%) too high. In rev-vdW-DF2, 29 differences between them of over 0.2 eV (0.87 on average) were 58% off, and 86% had the right sign. So rev-vdW-DF2 missed our pass mark (0.2 eV and 25%, with differences under 50% off and 85% right in sign). RPBE met it. Trends between faces are barely tested. No measured case had a halogen, a precursor or a large ligand, or was on Mo or a silicide. That check is of clean faces. Among spectators only two values were checked, water's binding among O on Ru and CO's barrier to burning among O on Rh (with 0.44 of a layer, against the measured 0.5), and the mean absolute error was 0.18 eV (20% of the mean size) in rev-vdW-DF2, 0.33 (37%) in r²SCAN+rVV10, 0.18 (21%) in optB88-vdW and 0.27 (30%) in RPBE. These are too few for a pass."], "members": [{"member": "none", "rev-vdW-DF2": -2.58, "r²SCAN+rVV10": -3.21, "optB88-vdW": -2.36, "RPBE": -0.42}, {"member": "CH2CHCH2*, 2 in the cell, or 2.0 a nm²", "rev-vdW-DF2": -2.42, "r²SCAN+rVV10": -2.98, "optB88-vdW": -2.27, "RPBE": -0.11}, {"member": "NH*, 6 in the cell, or 6.0 a nm²", "note": "Its own record lists doubts. ", "rev-vdW-DF2": -1.46, "r²SCAN+rVV10": -1.94, "optB88-vdW": -1.39, "RPBE": 0.75}, {"member": "CO*, 8 in the cell, or 7.9 a nm²", "note": "Its own record lists doubts. ", "rev-vdW-DF2": -1.08, "r²SCAN+rVV10": -1.69, "optB88-vdW": -1.05, "RPBE": 1.94}, {"member": "O*, 8 in the cell, or 7.9 a nm²", "note": "Its own record lists doubts. ", "rev-vdW-DF2": -0.45, "r²SCAN+rVV10": -0.99, "optB88-vdW": -0.4, "RPBE": 1.72}, {"member": "H*, 10 in the cell, or 9.9 a nm²", "note": "Its own record lists doubts.", "rev-vdW-DF2": -1.89, "r²SCAN+rVV10": -2.49, "optB88-vdW": -1.69, "RPBE": 0.34}], "agreement": {"margin": 0.05, "all methods but RPBE": {"on_each_member's_sign": {"agree": 6, "disagree": 0}, "on_each_pair's_order": {"agree": 15, "disagree": 0}}, "all methods": {"on_each_member's_sign": {"agree": 2, "disagree": 4}, "on_each_pair's_order": {"agree": 14, "disagree": 1}}, "r²SCAN+rVV10 against rev-vdW-DF2": {"on_each_member's_sign": {"agree": 6, "disagree": 0}, "on_each_pair's_order": {"agree": 15, "disagree": 0}, "mean_difference": -0.57, "mean_absolute_difference_as_percent_of_the_mean_size": 34.6, "mean_absolute_difference_in_changes_between_members_as_percent_of_their_mean_size": 6.6}, "optB88-vdW against rev-vdW-DF2": {"on_each_member's_sign": {"agree": 6, "disagree": 0}, "on_each_pair's_order": {"agree": 15, "disagree": 0}, "mean_difference": 0.12, "mean_absolute_difference_as_percent_of_the_mean_size": 7.3, "mean_absolute_difference_in_changes_between_members_as_percent_of_their_mean_size": 9.8}, "RPBE against rev-vdW-DF2": {"on_each_member's_sign": {"agree": 2, "disagree": 4}, "on_each_pair's_order": {"agree": 14, "disagree": 1}, "mean_difference": 2.35, "mean_absolute_difference_as_percent_of_the_mean_size": 142.7, "mean_absolute_difference_in_changes_between_members_as_percent_of_their_mean_size": 31.4}}}]}